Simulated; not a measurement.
{"material": "perovskite CaTiO₃ with 1 Mg for Ti and 2 Ta for Ti in 8 formula units, in the lowest arrangement found, stress-free", "wanted": "its permittivity, soft modes and gap, as a capacitor's dielectric", "series": ["perovskite ATiO₃ with 1 Mg for Ti and 2 Ta for Ti in 8 formula units, in the lowest arrangement found, stress-free: A changes", "perovskite CaTiO₃ with 1 Mg for Ti in 8 formula units, made neutral, in the lowest arrangement found, stress-free: what makes it neutral changes", "perovskite CaTiO₃ with 1 Mg for Ti and 2 M for Ti in 8 formula units, in the lowest arrangement found, stress-free: M changes", "perovskite CaTiO₃ with 1 M for Ti and 2 Ta for Ti in 8 formula units, in the lowest arrangement found, stress-free: M changes"], "method": "Plane-wave PAW DFT in VASP 6.6.1 (a patched build, r10), at 0 K and without spin, in a neutral periodic cell, Ca₈Ti₅MgTa₂O₂₄. It has a cutoff of 600 eV, mostly the GW potentials, a correction for Pulay stress, and 8 k-points, moved a quarter of a step off Γ. The learned potential PET-MAD relaxed all 6 distinct arrangements of the added and missing atoms. It then searched for distortions from 190 shaken starts, and PBEsol relaxed its lowest 8 minima and went on from the lowest. The arrangements had two searches, of which the second and longer favoured symmetric ones, and replaced the first only if PBEsol put it 3 meV per formula unit lower. As the cell repeats, its added Mg and Ta atoms form endless sheets of sites under 4 Å apart. Each functional relaxed the atoms and the lattice itself, and went on downhill wherever a vibration at Γ was unstable, alone or with a strain, whose stiffness was taken from the learned potential. So only distortions with this cell's period were tried. Force constants are by central differences: along all 117 directions in PBEsol, and along the soft and polar ones (18 in r²SCAN+rVV10 and 20 in the LDA) in the others, with PBEsol's between the rest. Optical permittivities and Born charges are by perturbation theory, which VASP doesn't have for meta-GGAs. So each permittivity that is labelled r²SCAN+rVV10 has that functional's structure and forces, but PBEsol's optical part and Born charges on that structure. For fields of 1 MV/cm, the atoms are relaxed at fixed strain under the field's forces on their zero-field Born charges, with the symmetry that the field leaves. Gaps are on a finer mesh through Γ. A hybrid's is for the r²SCAN+rVV10 structure, as PBEsol's gap there plus the hybrid's change from it on a coarse mesh. The dielectric-dependent hybrid is PBE0 with its share of exact exchange set to 1 over PBEsol's mean optical permittivity there.", "definitions": "Permittivities are relative and at fixed strain, for one domain with classical ions at 0 K, and have no part from moving walls, hopping defects or carriers. a, b and c are the conventional axes of the ideal perovskite structure, as this cell deforms them. Where it shears them, values along a, b and c are along the three perpendicular directions that lie nearest to them. A mean is a third of the trace. A numerical range is for every force constant being 0.1 eV/Å² stiffer or softer, and a permittivity is given as over a value where a direction that carries a dipole is too flat to resolve. The permittivity between two fields is the change in electric displacement over the change in field, each applied to the relaxed cell. An axis's soft mode is the lowest transverse vibration that gives at least a tenth of the ions' permittivity along it, or else the one that gives most. Where several give about a tenth, a slight change in the forces can change which that is. A negative frequency is an imaginary one. A polar distortion is one that allows a polarisation which the ions on their ideal sites wouldn't, and may be only a dopant's off-centring. Shifts are from the nearest ideal sites, less the anions' mean shift. Their polarisation has no part from the electrons, and includes that of the atoms that move around a dopant or vacancy, which isn't ferroelectricity. Space groups hold within 0.012 Å, and coordinations are Hoppe's effective ones. A cell's framework is the bonds of the cations on Ti's sites, up to 1.3 times each one's mean length. The cell counts as its phase while it keeps most of the ideal framework's bonds, gains few others, and keeps roughly its shape, so it may be tilted, distorted, or rebuilt around a dopant.", "known_errors": ["Against measurements, where the first method is judged by marks that were set beforehand. In these checks alone, a cell with any polar distortion counts as having a 1/ε of 0, since none of the measured crystals is ferroelectric.", "1/ε of titanates and KTaO₃ at room temperature, in r²SCAN+rVV10, PBEsol and the LDA: 5 values are off by a mean 46%, 61% and 32%, or with signs −43%, −61% and −12% (mark 20%). That misses. Scored again afterwards, with each polar cell's own permittivity: 5 values are off by a mean 36%, 42% and 32%, or with signs −33%, −41% and −12%.", "1/ε of rutile, titanates and BaZrO₃ under 50 K, in r²SCAN+rVV10, PBEsol and the LDA: 6 values are off by a mean 32%, 49% and 31%, or with signs −27%, −49% and −2.7% (mark 20%). That misses.", "1/ε between undoped oxides or their axes, in r²SCAN+rVV10, PBEsol and the LDA: 20 changes are off by 23%, 24% and 26% of their mean size (mark 50%); the sign is right in 20, 20 and 20 of 20 (mark 80%). That passes. Scored again afterwards, with each polar cell's own permittivity: 20 changes are off by 24%, 26% and 26% of their mean size; the sign is right in 20, 19 and 20 of 20.", "1/ε with doping or alloying, in rutile, perovskites and MgO, where Al in rutile has only a sign, in r²SCAN+rVV10, PBEsol and the LDA: 7 changes are off by 132%, 122% and 136% of their mean size (mark 50%); the sign is right in 8, 5 and 7 of 10 (mark 80%). That misses. Scored again afterwards, with each polar cell's own permittivity: 7 changes are off by 62%, 72% and 63% of their mean size; the sign is right in 8, 6 and 7 of 10.", "Whether a crystal, alloy or strained film is ferroelectric when cold, in r²SCAN+rVV10, PBEsol and the LDA: it's right in 17, 15 and 17 of 19 (mark 80%). That passes.", "SrTiO₃'s permittivity between ±1 MV/cm at room temperature, from a fit that is probably extrapolated, and which of two directions in rutile a field lowers more, in r²SCAN+rVV10, PBEsol and the LDA: 1 value is off by 39%, 54% and 17%, or with signs 39%, 54% and 17% (mark 30%); the sign is right in 1, 1 and 1 of 1 (mark 100%). That misses.", "Undoped oxides' soft modes at room temperature, in r²SCAN+rVV10, PBEsol and the LDA: 11 values are off by a mean 17%, 27% and 15%, or with signs −14%, −27% and −9% (mark 15%). That misses.", "Undoped oxides' lattice constants at room temperature, in r²SCAN+rVV10, PBEsol and the LDA: 12 values are off by a mean 0.2%, 0.3% and 1.2%, or with signs −0.2%, −0.3% and −1.2% (mark 0.5%). That passes.", "Undoped oxides' optical permittivity, which for the first method is PBEsol's on its structure, in r²SCAN+rVV10, PBEsol and the LDA: 7 values are off by a mean 15%, 16% and 15%, or with signs 15%, 16% and 15% (mark 10%). That misses.", "Undoped oxides' gaps, mostly optical ones, in HSE06, the dielectric-dependent hybrid, r²SCAN+rVV10, PBEsol and the LDA: 18 values are off by a mean 8%, 6%, 29%, 42% and 40%, or with signs −2.6%, 3.0%, −29%, −42% and −40% (mark 10%); 11 changes are off by 38%, 20%, 38%, 48% and 43% of their mean size (mark 50%); the sign is right in 10, 11, 10, 9 and 10 of 11 (mark 80%). That passes.", "Undoped CaTiO₃'s permittivity in r²SCAN+rVV10 is about 290 to 590 along its axes, against a measured 170 at room temperature (quoted by Železný and others).", "A ferroelectric cell's permittivity is that of one frozen domain. So a dopant or strain that makes it more polar can lower it here, and yet raise it at room temperature, by bringing the Curie point nearer. No such permittivity has a check against measurements.", "A finer k-mesh moved a soft mode's force constant by up to 0.1 eV/Å² in rutile, anatase and SrTiO₃, which is about 3% of a permittivity of 100, and 30% of one of 1,000. Equivalent axes can differ by as much. Four cases were repeated whole on finer meshes, which moved their gaps by under 1%.", "In the first 63 repeats in Quantum ESPRESSO, with other potentials, PBEsol's 1/ε differed by a median 3%. Soft crystals differed more: KTaO₃'s permittivity was about 330 here and 2,500 there, and BaO's 109 and 75.", "A doped cell is one arrangement, and not an average over them. So the arrangement, and the cell's shape, can decide the sign of a change, and of a trend with the share.", "The learned potential slightly favours polar forms. Of the first 135 cells that were searched again from another seed, two ended lower, by 1 and 4 meV per formula unit. "], "doubts": ["Some of these results are doubtful; see the notes after them."], "static_permittivity_along_a_b_c": {"r²SCAN+rVV10": [54.3, 165, 129], "PBEsol": [59.3, 159, 138], "LDA": [52.4, 164, 133]}, "mean_static_permittivity": {"r²SCAN+rVV10": 116, "PBEsol": 119, "LDA": 116}, "principal_static_permittivities": {"r²SCAN+rVV10": [54.0, 129, 166], "PBEsol": [58.7, 132, 166], "LDA": [52.2, 121, 176]}, "optical_permittivity_along_a_b_c": {"PBEsol on the r²SCAN+rVV10 structure": [5.39, 5.54, 5.52], "PBEsol": [5.37, 5.52, 5.5], "LDA": [5.46, 5.6, 5.58]}, "along b (the most polarisable axis in PBEsol)": {"static_permittivity's_numerical_range": {"r²SCAN+rVV10": [150, 185], "PBEsol": [145, 177], "LDA": [146, 189]}, "permittivity_between_fields_of_±1_MV_per_cm": {"r²SCAN+rVV10": 122, "PBEsol": 132, "LDA": 99.1}, "polarisation_gained_in_each_field_uC_per_cm2": {"r²SCAN+rVV10": [8.74, 12.69], "PBEsol": [9.39, 13.88], "LDA": [8.72, 8.65]}, "energy_stored_in_each_field_J_per_cm3": {"r²SCAN+rVV10": [3.78, 3.93], "PBEsol": [3.94, 4.01], "LDA": [3.75, 3.55]}}, "soft_mode_along_a_b_c_per_cm": {"r²SCAN+rVV10": [133, 74, 83], "PBEsol": [116, 74, 74], "LDA": [137, 60, 60]}, "its_share_of_the_ions'_permittivity": {"r²SCAN+rVV10": [0.2, 0.41, 0.15], "PBEsol": [0.12, 0.38, 0.22], "LDA": [0.14, 0.42, 0.26]}, "the_cell's_lowest_and_highest_optical_vibration_per_cm": {"PBEsol": [74, 825]}, "gap_eV": {"r²SCAN+rVV10": 2.77, "PBEsol": 2.39, "LDA": 2.31, "HSE06": 3.93, "dielectric-dependent hybrid": 4.05}, "dielectric-dependent_hybrid's_share_of_exact_exchange": 0.182, "space_group": {"r²SCAN+rVV10": "P1, with a polar distortion", "PBEsol": "P1, with a polar distortion", "LDA": "P1, with a polar distortion"}, "a_b_c_A": {"r²SCAN+rVV10": [3.856, 3.842, 3.83], "PBEsol": [3.856, 3.841, 3.827], "LDA": [3.817, 3.803, 3.787]}, "angles_deg": {"r²SCAN+rVV10": [89.9, 90.0, 91.3], "PBEsol": [89.9, 89.9, 91.5], "LDA": [89.9, 89.9, 91.6]}, "volume_per_formula_unit_A3": {"r²SCAN+rVV10": 56.75, "PBEsol": 56.65, "LDA": 54.94}, "mean_polar_shift_of_Ti_along_a_b_c_A": {"r²SCAN+rVV10": [-0.045, 0.01, -0.018], "PBEsol": [-0.047, 0.011, -0.024], "LDA": [-0.038, -0.001, -0.006]}, "polarisation_of_the_ions'_shifts_by_formal_charges_uC_per_cm2": {"r²SCAN+rVV10": 4.6, "PBEsol": 4.9, "LDA": 3.6}, "mean_angle_at_the_anions_that_join_octahedra_deg": {"r²SCAN+rVV10": 152.4, "PBEsol": 151.9, "LDA": 151.2}, "what_explains_them_in_r²SCAN+rVV10": {"by_element": {"Ca": {"mean_bond_A": 2.455, "shortest_bond_A": 2.278, "coordination": 7.3, "largest_shift_A": 0.32, "mean_PBEsol_born_charge_along_a_b_c_e": [2.46, 2.48, 2.43]}, "Ti": {"mean_bond_A": 1.955, "shortest_bond_A": 1.844, "coordination": 5.8, "largest_shift_A": 0.12, "mean_PBEsol_born_charge_along_a_b_c_e": [5.97, 6.68, 6.73]}, "Mg": {"mean_bond_A": 2.047, "shortest_bond_A": 2.027, "coordination": 6.0, "largest_shift_A": 0.01, "mean_PBEsol_born_charge_along_a_b_c_e": [2.69, 2.54, 2.55]}, "Ta": {"mean_bond_A": 1.975, "shortest_bond_A": 1.932, "coordination": 5.9, "largest_shift_A": 0.01, "mean_PBEsol_born_charge_along_a_b_c_e": [7.74, 6.68, 6.64]}, "O": {"largest_shift_A": 0.53, "mean_PBEsol_born_charge_along_a_b_c_e": [-2.82, -2.88, -2.87]}}, "framework's_bonds": {"ideal": 48, "lost": 0, "new": 0}, "valence_edge": {"over_the_mean_potential_at_the_oxygen_cores_eV": 121.97, "elements'_shares": {"O": 0.94}}, "conduction_edge": {"over_the_mean_potential_at_the_oxygen_cores_eV": 124.74, "elements'_shares": {"Ti": 0.93}}}, "changes": {"from": "perovskite CaTiO₃, stress-free", "1000 over the mean static permittivity": {"r²SCAN+rVV10": 6.6, "PBEsol": 8.2, "LDA": 3.4, "methods_agree_on_the_sign": "yes", "note": "In PBEsol this change is only an estimate, since a direction in the cell that it's compared with is too flat to resolve. With a force constant of 0.02 eV/Å² there, 1000 over that cell's permittivity is 0.2, but it could be from 0 to 0.9."}, "the permittivity between fields of ±1 MV/cm along the most polarisable axis": {"r²SCAN+rVV10": -69.0, "PBEsol": -76.0, "LDA": -49.9, "methods_agree_on_the_sign": "yes"}, "the gap, in eV": {"r²SCAN+rVV10": -0.07, "PBEsol": -0.04, "LDA": -0.11, "HSE06": -0.04, "dielectric-dependent hybrid": 0.19, "methods_agree_on_the_sign": "no"}}, "r²SCAN+rVV10_structure": {"cell_A": [[7.712, -0.087, 0.003], [-0.087, 7.684, 0.005], [0.003, 0.005, 7.661]], "fractional_positions": {"Ca": "0.0332 0.9891 0.0045; 0.9733 0.0263 0.4894; 0.0231 0.4684 0.0093; 0.9877 0.5220 0.4984; 0.5100 0.9781 0.0020; 0.4771 0.0319 0.4919; 0.5239 0.4723 0.0120; 0.4661 0.5132 0.4960", "Ti": "0.2499 0.2487 0.2507; 0.2495 0.2539 0.7492; 0.2493 0.7485 0.2458; 0.2394 0.7570 0.7430; 0.7387 0.7469 0.7512", "Mg": "0.7497 0.2501 0.2503", "Ta": "0.7502 0.2497 0.7503; 0.7506 0.7503 0.2490", "O": "0.2810 0.2923 0.9963; 0.0108 0.2061 0.2093; 0.2937 0.9964 0.2148; 0.2185 0.2052 0.5041; 0.0013 0.2065 0.7951; 0.2935 0.9995 0.7877; 0.2015 0.7242 0.0012; 0.0030 0.7940 0.2938; 0.2064 0.5036 0.2867; 0.3029 0.7753 0.5008; 0.0046 0.7921 0.7044; 0.2100 0.4984 0.7121; 0.6939 0.2151 0.9939; 0.4887 0.2948 0.2912; 0.7060 0.9917 0.3016; 0.8056 0.2846 0.5066; 0.4999 0.2930 0.7049; 0.7082 0.9964 0.7010; 0.7814 0.8113 0.9977; 0.4986 0.7060 0.2071; 0.7945 0.5082 0.1997; 0.7219 0.6893 0.5032; 0.5061 0.7070 0.7951; 0.7961 0.5027 0.7992"}}, "notes_on_the_results": {"doubts": ["In r²SCAN+rVV10 and PBEsol a field of 1 MV/cm seems to switch the cell to another polarisation or form, which may even lie slightly lower, so the permittivity between the fields includes that jump, and may not be reversible.", "In r²SCAN+rVV10, PBEsol and the LDA the cell is polar, so its permittivity may be a frozen ferroelectric's, and far from that at room temperature."]}, "run_times": ["a search with the learned potential PET-MAD (40 atoms): 287 s on 16 vCPUs (AMD EPYC).", "a search with the learned potential PET-MAD (40 atoms): 335 s on 32 vCPUs (AMD EPYC).", "PBEsol relaxation in VASP, 9 runs (40 atoms): 236 to 697 s each on 32 vCPUs (AMD EPYC, Intel Xeon).", "PBEsol forces on displaced atoms in VASP, 13 runs (40 atoms): 1,120 to 1,991 s each on 32 vCPUs (AMD EPYC, Intel Xeon).", "r²SCAN+rVV10 relaxation in VASP (40 atoms): 1,056 s on 32 vCPUs (AMD EPYC).", "PBEsol permittivity and Born charges by perturbation theory in VASP, 2 runs (40 atoms): 1,009 to 1,378 s each on 32 vCPUs (AMD EPYC, Intel Xeon).", "r²SCAN+rVV10 forces on displaced atoms in VASP, 7 runs (40 atoms): 739 to 1,412 s each on 32 vCPUs (AMD EPYC, Intel Xeon).", "r²SCAN+rVV10 relaxation under constant forces in VASP, 5 runs (40 atoms): 514 to 1,630 s each on 32 vCPUs (AMD EPYC, Intel Xeon).", "r²SCAN+rVV10 levels on a fine mesh in VASP (40 atoms): 922 s on 32 vCPUs (AMD EPYC).", "PBEsol relaxation under constant forces in VASP, 2 runs (40 atoms): 477 to 841 s each on 32 vCPUs (AMD EPYC).", "PBEsol levels on a fine mesh in VASP, 2 runs (40 atoms): 618 to 674 s each on 32 vCPUs (AMD EPYC).", "LDA relaxation in VASP (40 atoms): 551 s on 32 vCPUs (AMD EPYC).", "LDA forces on displaced atoms in VASP, 3 runs (40 atoms): 765 to 1,742 s each on 32 vCPUs (AMD EPYC).", "LDA permittivity and Born charges by perturbation theory in VASP (40 atoms): 1,122 s on 32 vCPUs (AMD EPYC).", "LDA relaxation under constant forces in VASP, 2 runs (40 atoms): 422 to 446 s each on 32 vCPUs (AMD EPYC, Intel Xeon).", "LDA levels on a fine mesh in VASP (40 atoms): 408 s on 32 vCPUs (Intel Xeon).", "HSE06 single point in VASP (40 atoms): 2,196 s on 32 vCPUs (AMD EPYC).", "dielectric-dependent hybrid single point in VASP (40 atoms): 1,221 s on 32 vCPUs (Intel Xeon)."]}